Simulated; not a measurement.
{"material": "amorphous SiO₂/largely crystalline HfO₂ with an oxide layer of 75% Ge and 25% Ti", "family": "dipole layers between amorphous silica and largely crystalline hafnia", "design": {"dopant": "Ge", "codopant": "Ti", "share": 25}, "added_cations_1e14_per_cm2": {"Ge": 5.44, "Ti": 1.81}, "method": "Learned potentials made this structure. NEP89 quenched the two films, and PET-MAD relaxed them, and then, with every mass set to 25 u, melted the middle of the stack at 5000 K, held it at 3200 K for 4.5 ps, cooled it to 1400 K in 9 ps and then to 100 K, and relaxed it. r²SCAN at 500 eV (PAW, Γ point, dipole correction) then relaxed it for up to 12 steps, towards 0.12 eV/Å. Atoms tagged 0 stayed where the potentials put them, and those tagged 2 moved as one body. The undoped stacks' and crystalline oxides' values were calculated beforehand in the DFT code, with the same PAW files. A threshold shift is the vacuum step of a blank, which is the same stack with a layer of HfO₂, less this stack's.", "check_against_measurements": "This method missed its check: for six elements, differences between mean shifts were 0.32 V off, where 0.25 was allowed and predicting no change gives 0.44. That supports a large change's direction, and not its size. The other quantities are unchecked. No measured shift was compared for Ge. Measured with Ti alone, in other stacks: about +0.25 V for 1 nm of its oxide (Maeng et al., Applied Physics Letters 96, 082905, 2010).", "limits": "There is no silicon channel, gate metal or fixed charge, and the layer was put at the interface by hand. The potentials have no explicit long-range electrostatics. PET-MAD's energies favour large dipoles more than r²SCAN's do, so it probably exaggerates differences between layers. The slab's free faces can set its gap. The melt's height is fixed by an assumed volume for each oxide, which the added thickness mostly repeats.", "note": "This is one small glass. Its step scatters from glass to glass by 0.6 to 1.2 V, depending on the layer, so only the mean of many is a prediction. A state's shares are as the DFT code divides it among the atoms, and another division would give other shares.", "zero_of_the_shifts": "The blank only adds HfO₂ to HfO₂, which should shift nothing, yet its vacuum step lies 0.26 ± 0.05 V from that of the stack with no layer, for an unknown cause. So the zero of these shifts is unsure by about that much, and those from the blank were mostly more negative than the measured ones. This layer's mean shift is negative from the blank and positive from the stack with no layer, so the calculation doesn't show which way it moves a threshold.", "threshold_shift_of_all_cells_V": {"mean": -0.03, "standard_error": 0.064, "cells": 124, "mean_from_the_stack_with_no_layer": 0.237}, "r2SCAN": {"vacuum_step_hafnia_less_silica_eV": -1.007, "slab_gap_eV": 2.762, "highest_filled_state_shares": {"Si": 0.0, "O": 0.96, "Hf": 0.04, "Ge": 0.0, "Ti": 0.0}, "lowest_empty_state_shares": {"Si": 0.0, "O": 0.18, "Hf": 0.03, "Ge": 0.0, "Ti": 0.78}, "threshold_shift_V": -1.395, "largest_force_left_eV_per_angstrom": 0.112, "dopants": {"Ge": {"effective_coordination_number": 4.29, "oxygen_bond_angstrom": 1.779, "share_of_its_oxygens_on_Si": 0.42, "share_of_its_oxygens_on_Hf": 0.5}, "Ti": {"effective_coordination_number": 4.15, "oxygen_bond_angstrom": 1.857, "share_of_its_oxygens_on_Si": 0.22, "share_of_its_oxygens_on_Hf": 0.78}}, "Si_O_Si_bridges": 41, "oxygens_on_one_Si": 14, "O_O_bonds": 0}, "structure_from_the_learned_potentials": {"cell_angstrom": [10.5, 10.5, 29.0], "elements": "Si O O O O O Si Si Si O O Si O O O O Si O Si O O Si Si O O O Si O O Si O O Si Si O Si O Si O O Si Si Si O O O O O Si O O O O O O O O O Si O O O Si O Si O Si O O O Si O Hf Hf Hf O O O O O O O O O O O O Hf Hf Hf O O Hf Hf Hf O Hf Hf O Hf Hf O O O O O Hf O O O Hf Hf O Hf O O O Hf O Hf O O O O O O O O Hf O O O O O O Hf Hf Hf O Hf O O O O O Ge Ti O O O O O O O Ge O Ge O Ge Ti O O O Ge O O O Ge", "tags": "111000101110100101011000000101000111100011001001010100101011011010010101222211222112211111121122212121211122111121112212211112222212212122211122111111111111111111111111", "positions_angstrom": [[9.621, 6.045, 10.879], [9.219, 5.157, 9.609], [5.09, 9.755, 10.078], [1.648, 9.165, 5.475], [3.771, 7.743, 5.097], [7.476, 1.032, 5.738], [2.706, 3.668, 13.488], [8.667, 5.42, 8.151], [9.092, 10.186, 15.43], [2.06, 3.599, 11.977], [7.215, 3.725, 10.016], [5.131, 8.196, 5.884], [7.879, 0.158, 14.457], [7.151, 5.95, 8.031], [3.136, 3.356, 7.041], [7.006, 7.598, 11.665], [9.757, 3.975, 6.129], [8.632, 5.378, 12.005], [4.71, 3.02, 7.013], [4.885, 3.137, 11.044], [1.95, 4.273, 9.333], [0.182, 9.459, 6.091], [2.316, 7.725, 5.794], [6.136, 0.165, 7.76], [9.752, 8.157, 5.754], [8.655, 4.036, 7.318], [6.038, 0.501, 6.201], [3.6, 0.449, 11.799], [9.465, 2.635, 5.324], [1.909, 4.807, 10.898], [4.958, 1.707, 6.075], [1.26, 6.576, 5.374], [10.224, 6.617, 5.939], [4.765, 9.81, 11.67], [9.842, 2.99, 11.145], [5.94, 2.716, 9.908], [0.616, 5.708, 11.202], [5.891, 5.716, 7.043], [1.317, 1.88, 8.342], [0.708, 3.971, 6.846], [6.38, 10.357, 9.316], [4.133, 6.91, 11.161], [0.189, 0.71, 8.501], [9.818, 6.382, 7.51], [6.118, 10.341, 12.474], [0.458, 9.828, 7.667], [9.933, 0.17, 5.375], [6.656, 1.275, 10.033], [9.016, 1.282, 6.092], [2.425, 2.157, 14.067], [6.062, 6.858, 5.868], [10.252, 0.542, 10.044], [9.345, 1.273, 7.712], [4.539, 5.926, 7.934], [3.631, 7.537, 9.76], [2.402, 7.455, 7.404], [9.401, 7.597, 10.547], [9.585, 5.311, 5.201], [10.005, 1.377, 11.425], [2.954, 5.885, 11.541], [4.741, 8.423, 7.455], [4.334, 8.263, 12.075], [7.688, 0.048, 12.853], [5.104, 2.772, 8.557], [8.132, 8.502, 10.964], [5.697, 9.625, 5.378], [1.774, 3.389, 7.911], [2.113, 4.814, 14.451], [5.662, 4.224, 6.443], [10.135, 9.794, 18.919], [3.788, 7.325, 8.211], [7.629, 9.366, 9.685], [4.261, 4.424, 23.463], [7.761, 9.676, 23.481], [6.011, 1.76, 22.366], [7.761, 0.644, 22.089], [2.517, 7.04, 20.318], [6.192, 5.455, 13.574], [6.013, 8.382, 23.85], [4.262, 3.171, 21.878], [7.765, 8.426, 21.896], [8.56, 6.722, 14.482], [5.107, 10.251, 16.619], [6.009, 5.571, 23.896], [6.008, 0.325, 23.902], [4.015, 1.776, 18.178], [5.98, 2.214, 20.334], [1.951, 5.849, 16.127], [5.873, 1.44, 17.3], [4.994, 8.422, 16.011], [7.326, 5.334, 19.273], [4.261, 0.644, 22.081], [1.612, 9.066, 15.352], [0.684, 3.226, 19.814], [4.26, 9.678, 23.478], [0.761, 0.645, 22.082], [0.761, 4.425, 23.468], [7.66, 3.175, 19.6], [4.263, 8.423, 21.894], [7.07, 3.847, 14.769], [7.76, 4.424, 23.466], [3.626, 5.523, 17.299], [2.511, 0.328, 23.899], [9.469, 0.89, 16.48], [7.484, 0.936, 18.458], [0.639, 1.891, 18.221], [2.513, 7.014, 22.375], [9.508, 3.132, 23.842], [1.928, 10.223, 16.83], [9.401, 1.917, 20.146], [4.267, 3.187, 19.743], [0.966, 8.303, 19.686], [9.514, 8.384, 23.852], [10.017, 2.99, 16.439], [9.669, 4.536, 19.798], [0.81, 4.391, 16.853], [7.762, 5.899, 22.083], [9.51, 1.762, 22.37], [9.654, 7.219, 20.106], [9.512, 7.015, 22.376], [2.513, 5.572, 23.896], [2.323, 9.706, 19.657], [4.55, 5.237, 19.561], [4.314, 3.865, 13.484], [2.461, 2.011, 20.22], [2.512, 3.132, 23.834], [0.756, 3.172, 21.884], [9.512, 0.327, 23.903], [2.511, 1.761, 22.364], [7.76, 3.172, 21.881], [5.931, 3.407, 18.272], [9.511, 5.572, 23.896], [0.763, 5.897, 22.082], [2.633, 9.855, 13.925], [0.761, 8.422, 21.894], [5.764, 5.52, 17.823], [0.761, 9.679, 23.477], [6.012, 7.014, 22.374], [6.01, 3.13, 23.835], [2.338, 0.698, 18.468], [2.249, 4.353, 19.407], [6.151, 8.131, 14.453], [4.262, 5.897, 22.078], [2.511, 8.384, 23.848], [0.722, 0.93, 12.358], [2.902, 5.941, 18.982], [7.08, 7.011, 13.423], [9.054, 6.298, 17.387], [6.263, 2.299, 15.62], [8.609, 9.338, 12.276], [8.52, 1.252, 12.133], [0.487, 7.266, 15.619], [5.698, 7.47, 17.529], [8.637, 8.891, 16.332], [9.245, 7.28, 15.964], [10.396, 9.788, 14.616], [5.396, 4.388, 12.205], [8.719, 3.116, 17.831], [8.259, 3.72, 11.428], [9.338, 0.801, 18.505], [6.646, 5.126, 16.159], [5.346, 5.824, 11.143], [9.0, 3.534, 14.886], [8.965, 5.991, 19.1], [6.978, 3.372, 12.637], [1.581, 6.942, 18.118], [3.133, 7.677, 15.647], [2.343, 0.768, 12.982]]}, "structure_after_r2SCAN": {"cell_angstrom": [10.5, 10.5, 29.0], "elements": "Si O O O O O Si Si Si O O Si O O O O Si O Si O O Si Si O O O Si O O Si O O Si Si O Si O Si O O Si Si Si O O O O O Si O O O O O O O O O Si O O O Si O Si O Si O O O Si O Hf Hf Hf O O O O O O O O O O O O Hf Hf Hf O O Hf Hf Hf O Hf Hf O Hf Hf O O O O O Hf O O O Hf Hf O Hf O O O Hf O Hf O O O O O O O O Hf O O O O O O Hf Hf Hf O Hf O O O O O Ge Ti O O O O O O O Ge O Ge O Ge Ti O O O Ge O O O Ge", "tags": "111000101110100101011000000101000111100011001001010100101011011010010101222211222112211111121122212121211122111121112212211112222212212122211122111111111111111111111111", "positions_angstrom": [[9.558, 5.937, 10.917], [9.204, 5.107, 9.601], [4.977, 9.758, 10.063], [1.648, 9.165, 5.475], [3.771, 7.743, 5.097], [7.476, 1.032, 5.738], [2.668, 3.505, 13.563], [8.667, 5.42, 8.151], [8.78, 10.008, 15.564], [2.037, 3.539, 12.042], [7.185, 3.666, 10.102], [5.131, 8.196, 5.884], [7.669, 0.009, 14.484], [7.151, 5.95, 8.031], [3.136, 3.356, 7.041], [6.938, 7.538, 11.829], [9.757, 3.975, 6.129], [8.58, 5.276, 12.047], [4.71, 3.02, 7.013], [4.8, 3.071, 11.016], [1.93, 4.234, 9.365], [0.182, 9.459, 6.091], [2.316, 7.725, 5.794], [6.136, 0.165, 7.76], [9.752, 8.157, 5.754], [8.655, 4.036, 7.318], [6.038, 0.501, 6.201], [3.49, 0.309, 11.904], [9.465, 2.635, 5.324], [1.866, 4.736, 10.947], [4.958, 1.707, 6.075], [1.26, 6.576, 5.374], [10.224, 6.617, 5.939], [4.689, 9.738, 11.669], [9.775, 2.925, 11.242], [5.912, 2.67, 9.922], [0.563, 5.621, 11.251], [5.891, 5.716, 7.043], [1.317, 1.88, 8.342], [0.708, 3.971, 6.846], [6.313, 10.307, 9.326], [4.085, 6.841, 11.148], [0.189, 0.71, 8.501], [9.818, 6.382, 7.51], [6.05, 10.262, 12.446], [0.458, 9.828, 7.667], [9.933, 0.17, 5.375], [6.61, 1.219, 10.047], [9.016, 1.282, 6.092], [2.379, 1.994, 14.101], [6.062, 6.858, 5.868], [10.228, 0.543, 10.046], [9.345, 1.273, 7.712], [4.539, 5.926, 7.934], [3.58, 7.488, 9.76], [2.402, 7.455, 7.404], [9.296, 7.492, 10.612], [9.585, 5.311, 5.201], [9.934, 1.307, 11.464], [2.914, 5.823, 11.572], [4.741, 8.423, 7.455], [4.293, 8.185, 12.066], [7.606, -0.033, 12.869], [5.104, 2.772, 8.557], [8.035, 8.4, 11.035], [5.697, 9.625, 5.378], [1.774, 3.389, 7.911], [2.121, 4.632, 14.576], [5.662, 4.224, 6.443], [9.7, 9.552, 19.079], [3.788, 7.325, 8.211], [7.502, 9.251, 9.744], [3.727, 4.091, 23.707], [7.227, 9.343, 23.725], [5.477, 1.426, 22.61], [7.227, 0.311, 22.333], [1.957, 6.672, 20.561], [5.934, 5.393, 13.582], [5.479, 8.049, 24.094], [3.728, 2.838, 22.122], [7.231, 8.093, 22.14], [8.266, 6.526, 14.681], [4.745, 9.916, 16.833], [5.475, 5.238, 24.14], [5.474, -0.008, 24.146], [3.502, 1.43, 18.418], [5.448, 1.883, 20.563], [1.592, 5.605, 16.235], [5.353, 1.161, 17.513], [4.682, 8.103, 16.23], [6.854, 5.019, 19.452], [3.727, 0.31, 22.325], [1.336, 8.877, 15.47], [0.165, 2.912, 20.078], [3.727, 9.345, 23.722], [0.227, 0.312, 22.326], [0.227, 4.092, 23.712], [7.13, 2.834, 19.821], [3.729, 8.09, 22.138], [6.325, 3.584, 14.865], [7.226, 4.09, 23.71], [3.137, 5.247, 17.521], [1.977, -0.005, 24.143], [9.024, 0.715, 16.645], [7.02, 0.757, 18.65], [0.126, 1.653, 18.432], [1.979, 6.681, 22.619], [8.974, 2.799, 24.086], [1.569, 10.054, 16.945], [8.894, 1.618, 20.368], [3.74, 2.856, 19.978], [0.463, 7.971, 19.904], [8.98, 8.051, 24.096], [9.411, 2.821, 16.591], [9.247, 4.295, 19.996], [0.311, 4.187, 16.726], [7.228, 5.566, 22.327], [8.976, 1.429, 22.614], [9.111, 6.953, 20.306], [8.979, 6.682, 22.62], [1.979, 5.239, 24.14], [1.838, 9.343, 19.784], [4.018, 4.917, 19.783], [4.307, 3.627, 13.505], [1.938, 1.684, 20.46], [1.978, 2.799, 24.078], [0.222, 2.839, 22.128], [8.978, -0.006, 24.147], [1.977, 1.428, 22.608], [7.227, 2.839, 22.125], [5.411, 3.104, 18.502], [8.977, 5.239, 24.14], [0.229, 5.564, 22.326], [2.359, 9.66, 14.02], [0.228, 8.089, 22.138], [5.254, 5.207, 18.048], [0.227, 9.346, 23.721], [5.478, 6.681, 22.618], [5.476, 2.797, 24.079], [1.793, 0.406, 18.681], [1.725, 4.002, 19.545], [5.872, 7.973, 14.659], [3.728, 5.564, 22.322], [1.977, 8.051, 24.092], [0.613, 0.822, 12.426], [2.366, 5.614, 19.193], [6.844, 6.932, 13.593], [8.562, 6.088, 17.565], [5.663, 2.002, 15.811], [8.572, 9.308, 12.269], [8.438, 1.203, 12.192], [0.16, 7.098, 15.828], [5.31, 7.155, 17.782], [8.298, 8.715, 16.456], [8.921, 7.087, 16.174], [10.116, 9.634, 14.797], [5.313, 4.326, 12.162], [8.23, 2.932, 18.075], [8.177, 3.617, 11.558], [8.885, 0.557, 18.688], [5.86, 4.846, 16.242], [5.292, 5.749, 11.071], [8.254, 3.319, 15.145], [8.479, 5.705, 19.281], [6.834, 3.302, 12.689], [1.079, 6.629, 18.327], [2.802, 7.45, 15.83], [2.219, 0.585, 13.074]]}, "run_times": ["melt and quench of 2 cells with the learned potential PET-MAD, 64 runs (168 atoms): 2,478 to 6,967 s each on 4 vCPUs (AMD EPYC, Intel Xeon).", "r²SCAN relaxation, 127 runs (168 atoms): 91 to 1,007 s each on 16 vCPUs (AMD EPYC, Intel Xeon).", "HSE06 single point, 4 runs (168 atoms): 656 to 1,028 s each on 16 vCPUs (AMD EPYC, Intel Xeon)."]}